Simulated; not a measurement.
{"formula": "Y2FeRh4B4", "space_group": "Fmmm", "property": "optical response and colour of a metal", "method": {"name": "r²SCAN", "program": "dft", "known_error": "In our tests on 21 metals, its reflectance near 633 nm missed the measured one by 4 percentage points in the median, but by 19 to 28 in copper, TiN and AuAl₂, and in an earlier test by 38 in VN."}, "notes": ["The spectrum is that of independent particles, without local fields or spin–orbit coupling. The free electrons' damping isn't calculated, but taken as 0.1 eV. The transitions between bands are smeared by 0.1 eV, and their lifetimes, which would smooth peaks and dips, are left out.", "A reflectance is a flat surface's at normal incidence, and the colour is that of its mirror reflection in daylight. They and ε are means over polarisations. The film is free-standing and has that mean ε, and the sunlight is AM1.5G. The sphere is far smaller than the wavelength, and a value for a range is a mean over photon energy.", "The lowest plasmon is taken as the first energy at which ε₁ rises through zero with an ε₂ under 2, or under 5 if that zero is sharp. The strongest peak of energy loss can lie far higher. Over 8 eV ε₁ often grazes zero, so the plasmon can be many eV wide, and another zero could have counted. Its energy hasn't been tested against measurement.", "The remaining notes are on the crystal's structure and ground state.", "r²SCAN puts the magnetic metals Cr, Fe and Co too low in energy beside many of their compounds, so one that has been made can seem unstable, most of all where that element is among its competing phases."], "values": {"unscreened_plasma_energy_of_free_electrons_eV": 2.88, "polarisation_of_plasmon_and_onset": "none, as they are those of the mean ε", "lowest_plasmon_eV": 15.02, "interband_onset_eV": null, "reflectance_percent": {"450 nm": 49, "550 nm": 56, "633 nm": 54, "650 nm": 54}, "permittivity_at_633_nm": {"ε1": 4.5, "ε2": 23}, "interband_ε2": {"0.5 eV": 24, "0.75 eV": 19, "1 eV": 36, "1.25 eV": 35, "1.5 eV": 31, "2 eV": 24, "3 eV": 12, "5 eV": 8.7}, "colour_CIELAB": {"L*": 79, "a*": -3, "b*": 5, "C*": 6}, "sunlight_absorbed_by_an_opaque_piece_percent": 45, "daylight_through_a_10_nm_film_percent": 21, "width_of_hyperbolic_range_eV": 0.0, "absorption_of_a_small_sphere_in_water_um2_per_um3": {"400 to 700 nm": 15, "700 to 1350 nm": 3.9}, "mean_interband_ε2_from_800_to_2500_nm": 29}, "structure": {"cell": {"a": 5.388, "b": 9.376, "c": 11.258}, "sites": [["Y", "8i", 0, 0, 0.3607], ["Fe", "4a", 0, 0, 0], ["Rh", "8e", 0.25, 0.25, 0], ["Rh", "8f", 0.25, 0.25, 0.25], ["B", "16m", 0, 0.1476, 0.1295]], "relaxed_in": "r²SCAN", "starting_structure": "a calculated one from the Open Quantum Materials Database"}, "ground_state": {"method": "r²SCAN", "program": "dft", "energy_above_hull_meV_per_atom": 37, "magnetic_order": "none"}, "notes_on_the_results": {"notes": ["The free electrons' plasma energy is 2.88 eV (2.8 along a, 2.9 along b and 3.0 along c). The mean ε₁ first rises through zero at 0.42 eV, but with an ε₂ of 35 that is too damped to count as a plasmon. The lowest zero that is sharp, or has little loss, is the plasmon at 15.02 eV.", "Up to 8 eV, the mean ε₂ of the transitions between bands has a local peak of 39 at 1.1 eV. It is already over 1 at 0.3 eV, the lowest energy that is looked at, so no onset is given. A clear window, in which it stays under 1 just above the plasmon, is looked for only where the plasmon lies under 5 eV.", "At 633 nm, by axis, ε is 9.7 + 21i along a, 4.6 + 25i along b and −0.91 + 24i along c. Depending on the polarisation, it reflects 50% along a, 54% along b and 57% along c, a contrast of 7 points.", "The absorption of a small sphere of it in water has no strong, clear peak between 0.5 and 5 eV, but rises to 44 μm² per μm³ by 5 eV. The sphere's plasmon needs ε₁ near −3.5 and a small ε₂.", "From 5.81 eV to 7.94 eV, ε₁ is negative for one polarisation and positive for another, and that is the widest of several such stretches. But to count as hyperbolic it has to be larger in size than ε₂ in both, and no such range is 0.05 eV wide. Within that stretch it comes nearest at 6.60 eV, where ε is −0.69 + 6.2i along a, 2.3 + 8.3i along b and −1.8 + 8.0i along c."]}, "run_times": {"this_property": ["r²SCAN single point with independent-particle optics (11 atoms, 8×8×8 k-mesh, 142 bands, k·p interpolation between the k-points): 2.6 min on 4 vCPUs (Intel Xeon)."]}}